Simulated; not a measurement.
{"formula": "V2Ni8Ge", "space_group": "C2/m", "property": "plasma frequency and Fermi velocity", "method": {"name": "r²SCAN", "program": "The DFT code and BoltzTraP2 26.3.1", "known_error": "In our tests on 28 metals, its plasma frequencies missed the measured ones by 13% in the median and were mostly too high, most of all in the magnets Fe and FeSn, at 1.7 and 2.6 times the measured."}, "notes": ["BoltzTraP2 interpolated the bands from 3958 irreducible k-points. The sums over the Fermi surface are at 300 K, without spin–orbit coupling. The plasma frequency is Drude's, unscreened. All electrons are taken to have one mean free path λ, which isn't calculated. Correlations that make electrons heavier are left out."], "structure": {"cell": {"a": 12.686, "b": 3.547, "c": 5.651, "beta": 106.32}, "sites": [["V", "4i", 0.2798, 0, 0.3459], ["Ni", "4i", 0.0935, 0, 0.455], ["Ni", "4i", 0.1808, 0, 0.9104], ["Ni", "4i", 0.3559, 0, 0.8077], ["Ni", "4i", 0.4571, 0, 0.2721], ["Ge", "2a", 0, 0, 0]], "relaxed_in": "r²SCAN", "starting_structure": "a calculated one from the Alexandria database"}, "values": {"plasma_frequency_eV": 2.49, "rms_fermi_velocity_1e5_m_per_s": 1.87, "resistivity_times_mean_free_path_1e-16_ohm_m2": 16.7, "lowest_plasma_frequency_eV": 2.26, "highest_plasma_frequency_eV": 2.75, "resistivity_times_mean_free_path_along_best_axis_1e-16_ohm_m2": 13.7, "resistivity_times_mean_free_path_along_worst_axis_1e-16_ohm_m2": 20.2}, "ground_state": {"method": "r²SCAN", "program": "dft", "energy_above_hull_meV_per_atom": 74, "magnetic_order": "none"}, "notes_on_the_results": {"notes": ["The plasma frequency is 2.75 eV along b, 2.44 at 25° from [10−1] and 2.26 at 18° from [101], with a root mean square of 2.49. On their own k-mesh, these sums have 0.75 states per eV and atom at the Fermi level.", "The resistivity times λ is 13.7 × 10⁻¹⁶ Ω m² along b, 17.5 at 18° from [10−1] and 20.2 at 25° from [101], with a harmonic mean of 16.7."]}, "run_times": {"this_property": ["r²SCAN single point with band energies, 12 runs (11 atoms, 392 k-points): from 24 s (bands at 180 k-points) to 46 s (bands at 791 k-points) on 16 vCPUs (Intel Xeon), summing to 6.6 min.", "BoltzTraP2, band interpolation and Boltzmann transport, 3 runs (11 atoms, 8 bands): from 4 s (180 irreducible k-points) to 9 s (1,318 irreducible k-points) on 4 vCPUs (AMD EPYC), summing to 17 s.", "BoltzTraP2, band interpolation and Boltzmann transport (11 atoms, 8 bands, 3,958 irreducible k-points): 44 s on 32 vCPUs (AMD EPYC).", "Together these used 2.2 vCPU-hours."]}}